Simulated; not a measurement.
{"formula": "Cs2Cu(CO3)2", "space_group": "Fdd2", "property": "relaxed structure and formation energy", "method": {"name": "r²SCAN+U (U = 3 eV on Cu)", "program": "dft", "known_error": "On oxides, oxysalts and halides of mono- and divalent Cu in our tests, each left out of the fit of its elements' energies, it missed measured formation enthalpies by 0.02 eV per atom on average. Its competing phases and elements may have used any of our builds. Put on one zero, their energies agreed within 0.13 meV per atom in nine of ten, but about one magnetic run in fifty ended in another state."}, "notes": ["A learned potential took the relaxation's first steps, and DFT finished it. No distortion of lower symmetry was looked for, except any that an order of spins or orbitals brings, so the crystal may be unstable against one.", "The hull is built from a list of measured and predicted phases of these elements, in the same method. Most of those were relaxed by a learned potential and then loosely by DFT, which in a few left the potential's cell as it was.", "The energies of the metals with a U, and of O₂, F₂ and Cl₂, each have a shift that is fitted to measured formation enthalpies.", "A label such as O1 counts that element's sites, in the structure's order.", "The formation energy is relative to bcc Cs, Cu's fitted energy, graphite and O₂'s fitted energy.", "Our list of phases has no other structure of this formula, so none was compared.", "In our tests on ten oxides and oxychlorides of divalent Cu, the gap in r²SCAN with a U missed measured ones by 0.4 eV on average, and was from 1.0 too narrow to 0.4 too wide.", "r²SCAN+U can choose the wrong magnetic order, or give one to a crystal that really has none."], "caution": "Some of these results are doubtful; see the notes after them.", "structure": {"cell": {"a": 12.269, "b": 17.935, "c": 6.988}, "sites": [["Cs", "16b", 0.0807, 0.2004, 0], ["Cu", "8a", 0, 0, 0.3151], ["C", "16b", 0.0886, 0.1282, 0.4904], ["O", "16b", 0.0642, 0.0988, 0.648], ["O", "16b", 0.082, 0.0913, 0.3297], ["O", "16b", 0.1193, 0.1975, 0.4745]], "relaxed_in": "r²SCAN+U (U = 3 eV on Cu)", "before_relaxation": {"source": "a guess, made by putting other elements into another crystal's structure, and relaxing or resizing it with learned potentials", "space_group": "Fdd2", "cell": {"a": 12.282, "b": 18.041, "c": 6.964}, "sites": [["Cs", "16b", 0.0827, 0.2012, 0], ["Cu", "8a", 0, 0, 0.3129], ["C", "16b", 0.0906, 0.1276, 0.4882], ["O", "16b", 0.0669, 0.1002, 0.6485], ["O", "16b", 0.0821, 0.0897, 0.3286], ["O", "16b", 0.1232, 0.1956, 0.4647]]}}, "values": {"formation_energy_eV_per_atom": -1.675, "energy_above_hull_meV_per_atom": 0, "band_gap_eV": 1.93, "gap_is_direct": false, "least_direct_gap_eV": 1.98, "density_g_per_cm3": 3.88, "volume_Å3_per_atom": 17.47, "magnetic_order": "antiferromagnetic", "kind_of_order_is_decided_in_this_method": true, "net_moment_μB_per_formula_unit": 0.0, "dimensions_of_bonding": 3, "is_polar": true, "nearest_neighbours_Å": {"C–O": 1.26, "Cu–O": 1.93, "Cs–O": 3.02}, "neighbours": {"Cs": "7 O at 3.02 to 3.35 Å [1 more O at 3.70 Å]", "Cu": "4 O (2 at 1.93 and 2 at 1.96 Å) [CuO₄, with angles of 90, 92, 142 and 174°]", "C": "3 O (1 at 1.26, 1 at 1.30 and 1 at 1.31 Å)", "O1": "1 C at 1.26 Å and 3 Cs (1 at 3.04, 1 at 3.07 and 1 at 3.08 Å)", "O2": "1 C at 1.31 Å, 1 Cu at 1.93 Å (C–O–Cu 121°) and 2 Cs at 3.02 and 3.19 Å", "O3": "1 C at 1.30 Å, 1 Cu at 1.96 Å (C–O–Cu 132°) and 2 Cs at 3.07 and 3.35 Å"}, "shortest_distances_of_other_pairs_Å": {"Cs–C": 3.66, "Cs–Cu": 3.79}, "lowest_mixture_of_other_formulas": [{"formula": "Cs2C2O5", "space_group": "P2_1", "share_of_atoms": 0.818, "formation_energy_eV_per_atom": -1.837, "structure_is_from": "our own calculations"}, {"formula": "CuO", "space_group": "C2/c", "share_of_atoms": 0.182, "formation_energy_eV_per_atom": -0.813, "structure_is_from": "the Materials Project"}], "energy_above_that_mixture_meV_per_atom": -24}, "notes_on_the_results": {"notes": ["Through its 4 O, Cu shares corners with 4 C. Through its 3 O, C shares corners with 2 Cu. That count leaves out Cs.", "The relaxed crystal is itself among the listed phases, one built by analogy with a form of K₂CuC₂O₆.", "Occupations of the d shells' natural orbitals, out of 1 for each spin, with U = 3 eV on Cu: Cu, majority 1.00, 0.99 × 3, 0.98 and minority 1.00 × 2, 0.99, 0.98, 0.35.", "The electrons with a U may settle in several states, and this is the lowest that a search found in this cell.", "The band gap is indirect, from a point near k = (1, 0, 0.37) to the zone-boundary point k = (1, 1, 0). The least direct gap lies at a point near k = (0, 1, 0.55). Here k is in the reciprocal axes of the conventional cell."]}, "run_times": {"relaxation_and_ground_state": ["The learned potential PET-MAD, first guess at the structure, which DFT may not use (22 atoms): 10 s on 4 vCPUs (Intel Xeon).", "r²SCAN+U single point, 9 runs (22 atoms): from 12 s (3×3×3 k-mesh, light settings) to 59 s (32 k-points, spin-polarised) on 4 vCPUs, summing to 3.8 min.", "r²SCAN+U single point, 6 runs (spin-polarised): from 12 s to 23 s (both of those: 22 atoms, 108 k-points) on 16 vCPUs, summing to 1.8 min.", "r²SCAN+U search for the lowest filling of the orbitals, 2 runs (22 atoms, 12 k-points, spin-polarised, light settings): 35 to 54 s each on 4 vCPUs.", "r²SCAN+U relaxation (22 atoms, 32 k-points, spin-polarised, 6 steps): 97 s on 16 vCPUs (Intel Xeon).", "r²SCAN+U single point with band energies, 3 runs (22 atoms, 108 k-points, spin-polarised): from 39 s (bands at 62 k-points) to 88 s (bands at 23 k-points) on 16 vCPUs, summing to 3.2 min.", "Together these used 2.1 vCPU-hours."]}}